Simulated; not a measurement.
{"subject": "Diffusion of one O adatom on bare GaN(10-10)", "series": ["Adatoms on bare GaN(10-10), in which the adatom changes", "O adatoms on bare faces of compounds and semiconductors, in which the substrate changes"], "substrate": "The cell has Ga₄₈N₄₈ and one adatom, in 10.85 × 10.35 Å at 118°, and is 24.6 Å high. The slab was cut from the bulk crystal, with 4 bilayers and a bare, relaxed back. The lowest 2 are held. Its lattice constants are r²SCAN+rVV10's. The clean slab was relaxed in each semilocal method, also from one random shake, which found nothing lower by over 0.02 eV.", "method": {"r²SCAN+rVV10": "Plane-wave PAW in the DFT code, with a cutoff of 570 eV (the middle of a smooth one), 2 × 2 k-points centred on Γ, Gaussian smearing of 0.01 eV extrapolated to zero, and a dipole correction. Spin is collinear, with a free moment. Each site and saddle is converged to 0.03 eV/Å on DFT's own forces, and each saddle's DFT curvature along its path is negative or nearly zero, unless a doubt says otherwise. Forces had an SCF tolerance of 1e-6 eV an atom, which is looser than the default. Each energy had the default, and the program's search for lower electronic states.", "rev-vdW-DF2": "Converged in the same way in the same cell, with a cutoff of 510 eV. Its points began at r²SCAN+rVV10's, and it had no search of its own for other sites or paths.", "PBEsol": "Converged in the same way in the same cell, with a cutoff of 510 eV. Its points began at r²SCAN+rVV10's, and it had no search of its own for other sites or paths.", "HSE06+D3(BJ)": "Single points on r²SCAN+rVV10's structures, at 510 eV, with the search for lower electronic states. D3 has its published weights, under which its coefficients can jump along a path, so the barriers are HSE06's without it. Only each route's highest saddle was repeated.", "search": "The learned potential PET-MAD-S v1.6.0, corrected to this case's 58 r²SCAN+rVV10 points, proposed the structures. From 18 unlike places it found 7 sites and traced 14 paths between sites. Exchange with the surface's atoms isn't covered. Every energy here is DFT's, but which sites a saddle joins, and the stability of each point in other directions, rest on that corrected potential. Routes that stop at a minimum beneath the surface weren't sought.", "left_out": "The energies have no zero-point or thermal part, and no spin–orbit coupling. The cell is neutral, and the surface has no defects but those named."}, "known_errors": ["Against 87 measured barriers on flat faces, mostly of metals, r²SCAN+rVV10's median error is 26% (0.08 eV), more often too high than too low, which misses our mark of 20%. Between cases that share an adatom or a substrate and differ by over 0.1 eV, it has the right order in 169 of 186 pairs, with a mean error of 47% of the mean difference. The measurements have errors too, and those of different laboratories sometimes differ severalfold. Only 9 of them aren't on metals (Ge(001), Si(001), TiO2(110), graphene), and there the median error is 31% (0.09 eV), or 26% in PBEsol.", "Against 26 measured adsorption energies of metal atoms, nearly all on metals, r²SCAN+rVV10's median error is 26% (0.53 eV; always guessing the measured median gives 15%), and it binds too strongly in 21. That misses our mark of 10%.", "A harder search from other starts, begun on another potential, was made for 19 random cases of this sort (4 slower ones, on the less symmetric faces above all, had not ended, and may do worse). It changed 1 of 18 barriers by over 0.03 eV (+0.12 eV), and 3 more had a value in only one of the searches. Rearranged structures are only met by chance, and it met one over 0.1 eV below the usual search's lowest in 4 of those cases. In one its lowest site was 0.1 eV (3%) lower.", "Thicker or wider slabs of this sort weren't tried with an adatom."], "meanings": "An adsorption energy is from the clean slab and the free atom, and is negative where the atom binds. A barrier for hopping is the highest saddle on the lowest route that was found from the adatom's lowest site to a copy of it, less that site's energy. A structure counts as rearranged, and not as a site, if an atom of the slab has left its place, or if the adatom lies over 2 Å below where it would touch the slab from above (by covalent radii).", "doubts": ["Some of these results are doubtful; see the notes after them."], "energies_eV": {"barrier for hopping, in the easiest direction": {"r²SCAN+rVV10": 1.082, "rev-vdW-DF2": 1.388, "PBEsol": 1.641, "HSE06": 1.241}, "barrier for hopping, in any other direction": {"r²SCAN+rVV10": 1.266, "rev-vdW-DF2": 1.388, "PBEsol": 1.641, "HSE06": 1.251}, "adsorption energy": {"r²SCAN+rVV10": -3.268, "rev-vdW-DF2": -3.528, "PBEsol": -3.867, "HSE06+D3(BJ)": -3.124}}, "agreement_between_methods": ["The barrier for hopping spans 0.559 eV among these 4 methods, or 42% of their mean size.", "The adsorption energy spans 0.743 eV among these 4 methods, or 22% of their mean size.", "They agree on the sign of each energy that more than one of them gives."], "rates_per_second": {"about": "At 25, 100, 250 and 400 °C, for crossing one copy of that saddle from the site that its barrier counts from, by transition-state theory with no tunnelling or recrossing. Every method takes r²SCAN+rVV10's prefactors, which treat the adatom alone, on a held slab, as a quantum harmonic oscillator. The prefactors haven't been checked against measurements, and an error of 0.1 eV in a barrier changes a rate 49-fold at 25 °C and 5.6-fold at 400 °C.", "hopping, in the easiest direction": {"prefactor": "3.9e13, 3.6e13, 3.3e13, 3.1e13 (from vibrations of 6.7, 13.6 and 19.0 THz at the site, and 3.4 and 17.3 THz across the saddle)", "r²SCAN+rVV10": "2.0e-5, 8.7e-2, 1.2e3, 2.5e5", "rev-vdW-DF2": "1.4e-10, 6.4e-6, 1.4e0, 1.3e3", "PBEsol": "7.2e-15, 2.4e-9, 5.1e-3, 1.6e1", "HSE06": "4.2e-8, 6.2e-4, 3.6e1, 1.6e4", "fastest_over_slowest": "2.8e9, 3.5e7, 2.4e5, 1.5e4"}, "hopping, in any other direction": {"prefactor": "2.7e13, 2.5e13, 2.3e13, 2.2e13 (from vibrations of 6.7, 13.6 and 19.0 THz at the site, and 4.3 and 18.7 THz across the saddle)", "r²SCAN+rVV10": "1.1e-8, 2.0e-4, 1.5e1, 7.4e3", "rev-vdW-DF2": "9.3e-11, 4.4e-6, 9.8e-1, 9.1e2", "PBEsol": "4.9e-15, 1.7e-9, 3.6e-3, 1.2e1", "HSE06": "1.9e-8, 3.1e-4, 2.0e1, 9.6e3", "fastest_over_slowest": "3.9e6, 1.9e5, 5.7e3, 8.3e2"}}, "routes_in_r²SCAN+rVV10": {"barrier for hopping, in the easiest direction": "The route runs along [1-210]. On the corrected potential the route has 2 moves, of 2.1 and 2.1 Å, and advances by (-2.8, -1.5) Å.", "barrier for hopping, in any other direction": "The route runs across [1-210]. On the corrected potential the route has 3 moves, of 2.0, 1.6 and 1.9 Å, and advances by (-2.5, 4.5) Å."}, "sites_and_saddles_in_r²SCAN+rVV10": {"lowest site": {"nearest_neighbours_A": "1 N at 1.52, 1 Ga at 1.83", "height_over_the_clean_slab's_outermost_atom_A": 1.21, "most_displaced_atom_of_the_slab": "Ga, by 0.25 Å", "adatom's_Bader_charge_e": -0.75, "adatom's_Hirshfeld_moment_muB": 0.0, "highest_filled_and_lowest_empty_level_at_the_sampled_k_points_from_the_vacuum_eV": {"r²SCAN+rVV10": [-6.03, -4.21], "HSE06+D3(BJ)": [-6.58, -3.79]}, "atoms_around_the_adatom_A": "O 0.00 0.00 0.00; N -0.32 0.59 -1.36; Ga 0.61 -1.12 -1.31; Ga 0.81 1.96 -2.03; Ga -2.08 0.39 -2.03; N 2.32 -0.92 -2.10; N -0.50 -2.45 -2.10; N 2.46 2.14 -1.20; N -3.14 -0.90 -1.20; Ga 3.31 0.55 -1.43; Ga -2.27 -2.47 -1.43; N -0.16 3.64 -2.09; N -2.96 2.12 -2.09"}, "saddle of the hop in the easiest direction": {"energy_over_the_lowest_site_eV": 1.082, "nearest_neighbours_A": "1 Ga at 1.81", "height_over_the_clean_slab's_outermost_atom_A": 1.66, "most_displaced_atom_of_the_slab": "N, by 0.29 Å", "adatom's_Bader_charge_e": -0.71, "adatom's_Hirshfeld_moment_muB": 0.77, "highest_filled_and_lowest_empty_level_at_the_sampled_k_points_from_the_vacuum_eV": {"r²SCAN+rVV10": [-6.46, -5.14], "HSE06+D3(BJ)": [-6.87, -4.54]}, "adatom's_rough_share_of_the_motion_along_the_path": 0.88, "atoms_around_the_adatom_A": "O 0.00 0.00 0.00; Ga 0.31 -0.56 -1.69; N -0.61 1.12 -1.95; N -0.78 -1.89 -2.56; N 2.01 -0.37 -2.56; Ga -2.41 0.94 -2.51; Ga 0.52 2.53 -2.51; Ga -2.55 -1.92 -1.89; Ga 3.00 1.09 -1.89; N -3.44 -0.35 -1.66; N 2.17 2.69 -1.66; N 1.83 -3.37 -1.69"}, "saddle of the hop in another direction": {"energy_over_the_lowest_site_eV": 1.266, "nearest_neighbours_A": "1 N at 1.47", "height_over_the_clean_slab's_outermost_atom_A": 1.24, "most_displaced_atom_of_the_slab": "N, by 0.20 Å", "adatom's_Bader_charge_e": -0.75, "adatom's_Hirshfeld_moment_muB": 0.0, "highest_filled_and_lowest_empty_level_at_the_sampled_k_points_from_the_vacuum_eV": {"r²SCAN+rVV10": [-4.96, -4.53], "HSE06+D3(BJ)": [-5.61, -4.12]}, "adatom's_rough_share_of_the_motion_along_the_path": 0.78, "atoms_around_the_adatom_A": "O 0.00 0.00 0.00; N 0.13 -0.23 -1.44; Ga 1.01 -1.86 -1.49; Ga 1.28 1.11 -2.11; Ga -1.63 -0.47 -2.11; Ga -1.44 2.66 -1.40; N 2.94 1.26 -1.26; N -2.66 -1.78 -1.26; N -2.50 1.24 -2.13; N 0.32 2.77 -2.13; N 2.79 -1.80 -2.09; N -0.01 -3.32 -2.09; Ga -1.80 -3.35 -1.47; Ga 3.79 -0.32 -1.47"}, "other site 1": {"energy_over_the_lowest_site_eV": 0.722, "nearest_neighbours_A": "2 Ga at 1.88", "height_over_the_clean_slab's_outermost_atom_A": 1.41, "most_displaced_atom_of_the_slab": "Ga, by 0.48 Å", "adatom's_Bader_charge_e": -1.17, "adatom's_Hirshfeld_moment_muB": 0.1, "cell's_moment_muB": 2.0, "highest_filled_and_lowest_empty_level_at_the_sampled_k_points_from_the_vacuum_eV": {"r²SCAN+rVV10": [-6.15, -5.42]}, "atoms_around_the_adatom_A": "O 0.00 0.00 0.00; Ga -1.22 -0.57 -1.30; Ga 1.15 0.72 -1.30; N 0.27 -0.50 -2.53; N 0.45 2.50 -1.63; N -2.34 0.99 -1.63; Ga 1.18 -2.17 -2.27; Ga -1.29 2.38 -2.36; N 2.86 -1.98 -1.43; N 0.10 -3.48 -1.43; N 2.95 1.02 -2.16; N -2.47 -1.92 -2.16"}}, "clean_surface": {"band_edges_on_a_Γ_centred_2x2_mesh_from_the_vacuum_eV": {"r²SCAN+rVV10": [-5.87, -3.9], "HSE06+D3(BJ)": [-6.27, -3.46]}, "the_same_at_the_k_points_of_the_adatom's_runs,_which_can_miss_the_edges": {"r²SCAN+rVV10": [-5.87, -3.91], "HSE06+D3(BJ)": [-6.27, -3.46]}}, "free_atom": {"moment_muB": {"r²SCAN+rVV10": 2.0, "rev-vdW-DF2": 2.0, "PBEsol": 2.0, "HSE06+D3(BJ)": 2.0}}, "notes_on_the_results": {"doubts": ["The search in r²SCAN+rVV10 ended with a site or path that DFT hadn't converged and that might change a barrier.", "In r²SCAN+rVV10 the routes are those of an earlier round of the search. The last round's corrected potential lost one of them, or put its site or top at a point that DFT hadn't converged, within 0.1 eV.", "For the saddle of the hop in the easiest direction, the program warned in r²SCAN+rVV10 of cancelled moments.", "For the saddle of the hop in the easiest direction and saddle of the hop in another direction, the program warned in rev-vdW-DF2 of cancelled moments.", "For the saddle of the hop in the easiest direction and saddle of the hop in another direction, the program warned in PBEsol of cancelled moments."]}, "run_times": ["r²SCAN+rVV10 relaxation of a clean slab (96 atoms): 100 s on 16 vCPUs (AMD EPYC).", "search for sites and paths on the learned potential PET-MAD-S v1.6.0 (97 atoms): 331 s on 8 vCPUs (Intel Xeon).", "r²SCAN+rVV10 single points that steer the search in the DFT code, 11 runs (97 atoms): 233 to 843 s each on 16 vCPUs (AMD EPYC, AMD EPYC 9755, Intel Xeon, Intel Xeon 6975P-C, Intel Xeon Platinum 8375C).", "search for sites and paths on the learned potential PET-MAD-S v1.6.0, corrected to the DFT points so far, 4 runs (97 atoms): 379 to 1,115 s each on 8 vCPUs (AMD EPYC, Intel Xeon).", "r²SCAN+rVV10 points that settle a minimum, and its search for lower states, in the DFT code, 2 runs (97 atoms): 481 to 1,003 s each on 16 vCPUs (AMD EPYC 9755, Intel Xeon).", "r²SCAN+rVV10 points that settle a saddle, and its search for lower states, in the DFT code, 5 runs (97 atoms): 239 to 2,249 s each on 16 vCPUs (AMD EPYC, Intel Xeon, Intel Xeon 6975P-C, Intel Xeon Platinum 8488C).", "r²SCAN+rVV10 single point of a clean slab, with the search for lower states, in the DFT code (96 atoms): 83 s on 16 vCPUs (AMD EPYC).", "r²SCAN+rVV10 states of a free atom in the DFT code (1 atoms): 51 s on 8 vCPUs (AMD EPYC).", "r²SCAN+rVV10 single point of a clean slab, for its band edges, in the DFT code (96 atoms): 11 s on one H200.", "r²SCAN+rVV10 single points for the adatom's vibrations in the DFT code, 3 runs (97 atoms): 130 to 510 s each on 16 vCPUs (AMD EPYC, Intel Xeon, Intel Xeon 6975P-C).", "rev-vdW-DF2 relaxation of a clean slab, 2 runs (96 atoms): 28 to 140 s each on 16 vCPUs (AMD EPYC).", "rev-vdW-DF2 single point of a clean slab, with the search for lower states, in the DFT code (96 atoms): 91 s on 16 vCPUs (AMD EPYC).", "rev-vdW-DF2 states of a free atom in the DFT code (1 atoms): 38 s on 8 vCPUs (AMD EPYC).", "rev-vdW-DF2 points that settle a minimum, and its search for lower states, in the DFT code (97 atoms): 171 s on 16 vCPUs (Intel Xeon).", "rev-vdW-DF2 points that settle a saddle, and its search for lower states, in the DFT code, 3 runs (97 atoms): 691 to 1,049 s each on 16 vCPUs (Intel Xeon).", "PBEsol relaxation of a clean slab, 2 runs (96 atoms): 22 to 100 s each on 16 vCPUs (AMD EPYC).", "PBEsol single point of a clean slab, with the search for lower states, in the DFT code (96 atoms): 62 s on 16 vCPUs (AMD EPYC).", "PBEsol states of a free atom in the DFT code (1 atoms): 16 s on 8 vCPUs (AMD EPYC).", "PBEsol points that settle a minimum, and its search for lower states, in the DFT code (97 atoms): 134 s on 16 vCPUs (Intel Xeon 6975P-C).", "PBEsol points that settle a saddle, and its search for lower states, in the DFT code, 3 runs (97 atoms): 362 to 704 s each on 16 vCPUs (AMD EPYC, Intel Xeon).", "HSE06+D3(BJ) single point of a clean slab, with the search for lower states, in the DFT code (96 atoms): 38 s on one H200.", "HSE06+D3(BJ) states of a free atom in the DFT code (1 atoms): 41 s on 8 vCPUs (AMD EPYC).", "HSE06+D3(BJ) single point of a clean slab, for its band edges, in the DFT code (96 atoms): 11 s on one H200.", "HSE06+D3(BJ) single points, with the search for lower states, in the DFT code (97 atoms): 92 s on one H100."]}